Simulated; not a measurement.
{"formula": "BeGa2S4", "space_group": "I-4", "property": "effective masses", "method": {"name": "r²SCAN without spin–orbit coupling or phonons, as the bare bands' conductivity masses, averaged over each edge's carriers at 300 K", "program": "The DFT code and BoltzTraP2 26.3.1", "known_error": "In our tests against HSE06 with spin–orbit coupling, r²SCAN's mean masses were 8% off for the electrons of 12 semiconductors and 13% off for the holes of nine, which were mostly too light."}, "notes": ["A carrier's mass is the harmonic mean over directions.", "The distance to the next band is the least at one k-point, among the states within 0.1 eV of the edge.", "Spin–orbit coupling splits a degenerate valence top, and can make the holes' density-of-states mass lighter.", "The remaining notes are on the crystal's structure and ground state.", "The gap in r²SCAN is typically 20 to 30% too narrow, by our tests."], "structure": {"cell": {"a": 5.099, "c": 10.336}, "sites": [["Be", "2a", 0, 0, 0], ["Ga", "2b", 0, 0, 0.5], ["Ga", "2c", 0, 0.5, 0.25], ["S", "8g", 0.2279, 0.2452, 0.8764]], "relaxed_in": "r²SCAN", "starting_structure": "a guess, made by putting other elements into another crystal's structure, and relaxing or resizing it with learned potentials"}, "values": {"electron_mass_mₑ": 0.51, "electron_masses_by_direction_mₑ": {"in the ab plane": 0.4, "along c": 1.1}, "electron_density_of_states_mass_mₑ": 0.55, "effective_density_of_conduction_states_at_300_K_per_cm3": 1e+19, "conduction_bottom_at": "Γ", "distance_to_the_next_conduction_band_eV": 0.12, "hole_mass_mₑ": 0.85, "hole_masses_by_direction_mₑ": {"in the ab plane": 0.77, "along c": 1.1}, "hole_density_of_states_mass_mₑ": 2.7, "effective_density_of_valence_states_at_300_K_per_cm3": 1.1e+20, "valence_top_at": "Γ", "distance_to_the_next_valence_band_eV": 0.0}, "ground_state": {"method": "r²SCAN", "program": "dft", "energy_above_hull_meV_per_atom": 6, "magnetic_order": "none"}, "notes_on_the_results": {"notes": ["Two bands meet at the valence top, to within 5 meV.", "The remaining notes are on the crystal's structure and ground state.", "The crystal lies 6 meV per atom above another structure of this formula, one from OQMD in space group I-42m."]}, "run_times": {"this_property": ["r²SCAN single point with band energies, 2 runs (7 atoms, 75 k-points): 11 s (bands at 105 k-points) and 12 s (bands at 67 k-points) on 4 vCPUs (Intel Xeon).", "r²SCAN single point with band energies, 4 runs (7 atoms, 75 k-points): from 7 s (bands at 295 k-points) to 10 s (bands at 320 k-points) on 16 vCPUs (Intel Xeon), summing to 35 s.", "BoltzTraP2, band interpolation and Boltzmann transport (7 atoms, 7 bands, 690 irreducible k-points): 34 s on 4 vCPUs (Intel Xeon).", "Together these used 13 vCPU-minutes."]}}